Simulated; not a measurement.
{"material": "amorphous In₆₄Hf₁₉Si₁₇ oxide", "nominal_atomic_percent": {"Hf": 7.09, "In": 23.88, "O": 62.69, "Si": 6.34}, "how_its_cells_were_made": "The learned potential PET-MAD-S 1.6 cooled 6 melts of about 100 atoms (starting temperature 3100 to 3600 K) at 68 to 80 K/ps, with its pressure corrected to DFT's, to 45% of their starting temperature, and then to 300 K in a few ps. VASP, in r²SCAN+rVV10 without spin, then relaxed each glass's atoms and volume at 0 K. Springs kept the hot anions from pairing. So fast a quench leaves more disorder than a real glass has, and the composition may really crystallise or unmix.", "cell": "Number 3 of 6. One cell's values scatter about the glass's.", "atoms_in_the_cell": {"Hf": 7, "In": 24, "O": 62, "Si": 6}, "structure": {"method": "A learned potential's quench, last relaxed in r²SCAN+rVV10 by our DFT code.", "cubic_cell_side_angstrom": 10.96, "positions_angstrom": {"Hf": [[7.82, 7.38, 10.65], [8.63, 7.83, 7.52], [5.57, 2.66, 5.99], [0.12, 9.58, 5.26], [4.7, 8.03, 6.71], [1.89, 10.15, 7.87], [5.55, 5.25, 9.29]], "In": [[8.13, 10.65, 0.04], [0.22, 4.75, 7.41], [2.57, 6.9, 9.4], [3.41, 10.68, 4.45], [10.93, 8.59, 10.71], [7.07, 2.28, 1.77], [2.65, 3.79, 0.22], [5.41, 1.93, 9.22], [3.02, 8.3, 1.89], [10.54, 2.65, 2.21], [3.44, 3.04, 3.55], [8.83, 2.35, 5.55], [9.73, 0.3, 7.78], [8.75, 2.63, 9.83], [8.45, 5.17, 2.65], [5.98, 9.39, 2.29], [3.38, 4.93, 6.72], [4.76, 9.33, 9.91], [0.94, 0.94, 10.7], [10.51, 5.2, 10.91], [8.42, 0.04, 3.82], [5.2, 5.61, 1.91], [6.55, 10.48, 6.59], [8.13, 4.61, 7.64]], "O": [[8.88, 2.28, 7.69], [2.57, 1.54, 1.08], [10.5, 3.7, 5.67], [1.96, 3.32, 7.07], [7.11, 1.45, 10.55], [4.85, 3.63, 7.78], [3.33, 7.01, 5.52], [7.27, 3.79, 5.92], [9.74, 0.35, 5.56], [8.85, 2.14, 3.4], [7.29, 6.58, 8.73], [10.06, 9.76, 3.31], [7.36, 0.12, 1.99], [7.0, 1.1, 5.16], [8.17, 9.87, 7.78], [3.56, 4.38, 2.01], [0.73, 1.04, 7.73], [9.79, 0.73, 9.96], [1.82, 5.93, 7.76], [5.04, 7.55, 2.42], [7.79, 6.72, 3.75], [0.81, 7.79, 4.87], [9.07, 8.93, 0.59], [3.14, 0.91, 8.13], [9.43, 7.76, 9.35], [6.55, 9.01, 0.11], [4.01, 10.06, 2.53], [0.67, 3.71, 0.77], [6.84, 7.67, 6.14], [8.93, 6.17, 0.85], [10.87, 0.64, 1.57], [6.18, 6.11, 0.08], [4.54, 2.77, 10.85], [5.9, 1.26, 7.44], [1.22, 10.03, 9.84], [1.06, 9.21, 1.51], [7.01, 3.84, 9.25], [4.4, 4.15, 5.09], [4.07, 1.61, 4.91], [8.9, 3.24, 0.92], [9.49, 6.03, 6.98], [3.48, 8.09, 10.86], [3.16, 8.59, 8.14], [6.65, 4.21, 2.5], [3.66, 5.22, 10.07], [1.26, 2.97, 3.68], [1.7, 2.57, 9.59], [5.66, 9.18, 8.11], [1.49, 5.27, 4.99], [9.93, 4.33, 9.11], [5.0, 1.72, 2.19], [0.88, 6.73, 10.63], [10.37, 4.68, 3.22], [4.61, 0.25, 10.72], [4.89, 9.65, 5.54], [9.15, 8.4, 5.53], [10.94, 9.45, 7.35], [2.06, 10.01, 5.91], [1.35, 10.68, 3.71], [4.72, 6.31, 7.81], [2.33, 6.76, 2.99], [7.19, 9.27, 4.03]], "Si": [[4.17, 1.41, 0.83], [0.43, 4.19, 4.4], [2.02, 6.8, 4.55], [7.77, 7.92, 4.77], [0.38, 10.31, 2.48], [1.97, 2.05, 8.06]]}}, "density": {"method": "The volume that VASP's r²SCAN+rVV10 gave after the learned potential's quench.", "known_error": "It was 4% from the measured density (root mean square) in 45 oxide glasses and dense films.", "g_per_cm3": 6.52}, "thermal_conductivity": {"method": "Calculated by the harmonic theory of Allen and Feldman, in r²SCAN+rVV10 without spin, by our plane-wave PAW DFT code. That relaxed the cell's atoms again at its volume, to 0.003 eV/Å, and found its force constants by perturbation theory, at 500 eV and Γ. They were interpolated to 4×4×4 wavevectors, with the long-ranged forces of the Born charges. A mode's diffusivity sums its couplings to the others by the heat flux, and we gave that sum's delta function a Gaussian's standard deviation of 1.1 meV, which is four spacings of the lower half of the modes. The modes have Bose–Einstein statistics, and the structure is frozen at every temperature. Anharmonicity, the long free paths of sound waves, any electrons' heat and a film's interfaces are left out.", "known_error": "It usually reads low, and it failed its check on films. For about 55 bulk oxide glasses at room temperature, it gave a median 0.8 of the measured value, and 0.65 to 1.1 for eight in ten. About a quarter of those were measured as diffusivities, which we multiplied by our own heat capacities. For 19 oxide and nitride films the median was 0.8 too, but that range was 0.5 to 1.6, and it predicted the changes between one laboratory's films no better than assuming none. In–Zn and In–Ga–Zn oxides read 0.45 to 0.75, and no oxide of Hf or Zr could be checked. Other temperatures are nearly unchecked, and the cold values can be much lower still, as Si₃N₄'s was at 100 K.", "at_300_k_w_per_m_k": 0.67, "along_x_y_and_z_at_300_k_w_per_m_k": [0.681, 0.682, 0.646], "by_temperature_w_per_m_k": {"100 K": 0.383, "150 K": 0.497, "200 K": 0.576, "250 K": 0.631, "300 K": 0.67, "400 K": 0.716, "500 K": 0.742, "600 K": 0.758}}, "dielectric_response": {"method": "Perturbation theory in r²SCAN+rVV10 by our DFT code, on a shifted 2×2×2 mesh, with the ions' part from the harmonic modes at Γ. One soft mode can dominate that part in a cell.", "known_error": "These weren't themselves checked against measurements. In 356 oxide cells both constants were a median 2% above those of a method in VASP, whose static constant erred by about 25% against measured oxides. That one was 1.6 to 1.8 times too high for five of nine films with much La or Zr, and only 0.4 to 0.6 of the four highest measured constants, those of Nb₂O₅, SrTa₂O₆, LaLuO₃ and a bismuth borate.", "electronic_dielectric_constant": 3.87, "static_dielectric_constant": 18.2, "mean_born_charges_e": {"Hf": 4.73, "In": 3.25, "O": -2.11, "Si": 3.33}}, "run_times": ["r²SCAN+rVV10 relaxation, perturbation theory with a field and Allen–Feldman sums in our DFT code (99 atoms): 591 s on 16 vCPUs (AMD EPYC)."]}